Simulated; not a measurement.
{"formula": "SrClF", "space_group": "P4/nmm", "property": "the elastic constants, and the bulk, shear and Young's moduli", "method": {"name": "small strains, starting from the crystal as relaxed in rev-vdW-DF2", "program": "VASP 6.6.1", "run_in": "rev-vdW-DF2", "as_run": ["VASP strained the relaxed crystal, in rev-vdW-DF2."], "in_general": "The cell is strained slightly along each independent direction, its atoms are relaxed, and the elastic constants are read from the stresses, in the ground state's own method and magnetic order. The moduli are Hill's means for a dense polycrystal at 0 K. They say how a perfect crystal gives at first, and nothing of when it yields or breaks. Our DFT code, VASP or ABINIT gives the forces and stresses, and our own scripts fit the constants to them. Outside our DFT code they also relax the atoms, and they correct VASP's stress for its cutoff."}, "notes": ["VASP strained the relaxed crystal, in rev-vdW-DF2."], "values": {"bulk_modulus_in_GPa": 54, "shear_modulus_in_GPa": 27, "Young's_modulus_in_GPa": 70}, "structure": {"origin_choice": 2, "cell": {"a": 4.115, "c": 6.968}, "sites": [["Sr", "2c", 0.25, 0.25, 0.2019], ["Cl", "2c", 0.25, 0.25, 0.6436], ["F", "2a", 0.75, 0.25, 0]], "relaxed_in": "rev-vdW-DF2", "starting_structure": "a measured one from the Crystallography Open Database"}, "notes_on_the_results": {"notes": ["Elastic constants in GPa (atoms relaxed under strains of about 1%, x along a and y in the plane of a and b): C₁₁ = 92.0, C₁₂ = 29.1, C₁₃ = 40.8, C₃₃ = 76.2, C₄₄ = 28.6, C₆₆ = 31.5.", "A polycrystal, by Hill's mean: bulk modulus 53.5 GPa, shear modulus 27.2 GPa, Young's modulus 69.7 GPa, Poisson's ratio 0.28."]}, "run_times": {"this_calculation": ["The learned potential PET-OMat, finite-difference Hessian to precondition DFT's relaxation, 4 runs (6 atoms): 5 to 6 s each on 4 vCPUs (AMD EPYC), summing to 23 s.", "VASP, rev-vdW-DF2 relaxation in a fixed cell for the elastic constants, 4 runs (6 atoms, 150 k-points, 2 steps): 50 to 64 s each on 16 vCPUs (AMD EPYC), summing to 3.8 min.", "Together these used 62 vCPU-minutes."]}}